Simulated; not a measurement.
{"formula": "BaSrCu3CmO7", "space_group": "Pmm2", "property": "electric field gradients and quadrupole couplings", "method": {"name": "r²SCAN+U (U = 3 eV on Cu)", "program": "dft", "known_error": "In our tests on 74 crystals, none a known magnet or with a U, 83 quadrupole couplings lay typically 10% from the measured ones, but small ones can be far off, and in four salts with nearly degenerate d orbitals Fe's Mössbauer splittings were mostly 1.6 to 3 times too large."}, "notes": ["The gradients are for atoms at rest. Vzz is the tensor's principal value of largest size. A coupling is the size of eQVzz/h, for the isotope's tabulated quadrupole moment Q (Stone, IAEA, INDC(NDS)-0833, 2021). A site's number counts its element's sites in the structure's order.", "Spin–orbit coupling is left out, which can move the gradients at and beside Cm. In our tests it moved some heavy elements' by next to nothing, and Bi's in Bi₂Se₃ by over half.", "The gradients are those of the magnetic state, whose order, uneven filling of the orbitals or slight distortion can give a site a gradient or an asymmetry that the structure's symmetry forbids. Where it makes a site's atoms differ, the largest is given. An NQR line leaves out the hyperfine field of that order, which would split it.", "The remaining notes are on the crystal's structure and ground state.", "Nearly all the compounds of Cm from which the hull is built are copies of like elements' compounds, so a missing competing phase is likelier than usual.", "r²SCAN+U can choose the wrong magnetic order, or give one to a crystal that really has none."], "caution": "The crystal's structure or ground state is in some doubt; see the notes after the results.", "values": {"sites": {"Ba": {"Vzz_1e21_V_per_m2": 11.1, "asymmetry": 0.65, "isotope": "137Ba", "quadrupole_coupling_size_MHz": 63.4, "highest_NQR_line_MHz": 33.9}, "Sr": {"Vzz_1e21_V_per_m2": -5.4, "asymmetry": 0.72, "isotope": "87Sr", "quadrupole_coupling_size_MHz": 39.8, "highest_NQR_line_MHz": 6.36}, "Cu1": {"Vzz_1e21_V_per_m2": 6.25, "asymmetry": 0.34, "Vzz_axis": "along b (towards a neighbouring O)", "isotope": "63Cu", "quadrupole_coupling_size_MHz": 33.2, "highest_NQR_line_MHz": 16.9}, "Cu2": {"Vzz_1e21_V_per_m2": -13.2, "asymmetry": 0.05, "Vzz_axis": "along c (towards a neighbouring O)", "isotope": "63Cu", "quadrupole_coupling_size_MHz": 70.4, "highest_NQR_line_MHz": 35.2}, "Cu3": {"Vzz_1e21_V_per_m2": -11.5, "asymmetry": 0.05, "Vzz_axis": "along c", "isotope": "63Cu", "quadrupole_coupling_size_MHz": 61.3, "highest_NQR_line_MHz": 30.6}, "Cm": {"Vzz_1e21_V_per_m2": null}, "O1": {"Vzz_1e21_V_per_m2": 8.46, "asymmetry": 0.26, "isotope": "17O", "quadrupole_coupling_size_MHz": 5.24, "highest_NQR_line_MHz": 1.55}, "O2": {"Vzz_1e21_V_per_m2": 8.72, "asymmetry": 0.3, "isotope": "17O", "quadrupole_coupling_size_MHz": 5.4, "highest_NQR_line_MHz": 1.59}, "O3": {"Vzz_1e21_V_per_m2": 18.5, "asymmetry": 0.42, "isotope": "17O", "quadrupole_coupling_size_MHz": 11.4, "highest_NQR_line_MHz": 3.32}, "O4": {"Vzz_1e21_V_per_m2": 8.52, "asymmetry": 0.27, "isotope": "17O", "quadrupole_coupling_size_MHz": 5.27, "highest_NQR_line_MHz": 1.56}, "O5": {"Vzz_1e21_V_per_m2": 8.8, "asymmetry": 0.31, "isotope": "17O", "quadrupole_coupling_size_MHz": 5.45, "highest_NQR_line_MHz": 1.6}, "O6": {"Vzz_1e21_V_per_m2": 12.3, "asymmetry": 0.27, "isotope": "17O", "quadrupole_coupling_size_MHz": 7.62, "highest_NQR_line_MHz": 2.25}, "O7": {"Vzz_1e21_V_per_m2": 11.8, "asymmetry": 0.38, "isotope": "17O", "quadrupole_coupling_size_MHz": 7.3, "highest_NQR_line_MHz": 2.13}}}, "structure": {"cell": {"a": 3.795, "b": 3.903, "c": 11.594}, "sites": [["Ba", "1a", 0, 0, 0], ["Sr", "1a", 0, 0, 0.3567], ["Cu", "1d", 0.5, 0.5, 0.1811], ["Cu", "1d", 0.5, 0.5, 0.522], ["Cu", "1d", 0.5, 0.5, 0.8265], ["Cm", "1a", 0, 0, 0.6736], ["O", "1b", 0, 0.5, 0.5479], ["O", "1b", 0, 0.5, 0.7994], ["O", "1c", 0.5, 0, 0.188], ["O", "1c", 0.5, 0, 0.5447], ["O", "1c", 0.5, 0, 0.8008], ["O", "1d", 0.5, 0.5, 0.0211], ["O", "1d", 0.5, 0.5, 0.3395]], "relaxed_in": "r²SCAN+U (U = 3 eV on Cu)", "starting_structure": "a guess, made by putting other elements into another crystal's structure, with its cell estimated from like compounds, by learned potentials and a fit to DFT's volumes"}, "ground_state": {"method": "r²SCAN+U", "program": "dft", "energy_above_hull_meV_per_atom": 37, "magnetic_order": "antiferromagnetic"}, "notes_on_the_results": {"notes": ["In 10²¹ V/m², Vzz comes out as −19.7 (asymmetry 0.40) at Cm. That isn't given as a value, since the f shell may be partly filled, and this calculation can't be relied on for which of its orbitals are filled.", "By Löwdin's projections, Cu1's d orbitals hold 9.32 electrons, and dxy + dx²−y² − (dxz + dyz)/2 − dz² is +0.20, with z along the axis of Vzz; Cu2's d orbitals hold 9.29 electrons, and dxy + dx²−y² − (dxz + dyz)/2 − dz² is −0.54, with z along the axis of Vzz; Cu3's d orbitals hold 9.31 electrons, and dxy + dx²−y² − (dxz + dyz)/2 − dz² is −0.55, with z along the axis of Vzz. These counts move charge from anions to cations, so they compare only between sites with like neighbours, and to about 0.03 electron. A positive imbalance makes Vzz more positive, but uneven p orbitals, which aren't counted, often outweigh it.", "At Ba, Sr, O1, O2, O3, O4, O5, O6 and O7, a coarser mesh of k-points may change the gradient by up to a quarter, or by 0.04 × 10²¹ V/m² where it is small.", "The remaining notes are on the crystal's structure and ground state.", "Two compounds that might be among its lowest competing phases, Ba₈Sr₂Cu₁₅Cm₅O₃₅ (structure by analogy, space group Pmm2, with 65 atoms in its primitive cell) and Ba₅Sr₂Cu₅Cm₈O₂₅ (structure by analogy, space group Pbam, with 90 atoms in its primitive cell), went uncalculated, so the energy above the hull may be too low.", "The electrons with a U may settle in several states, and this is the lowest that a search found in this cell.", "The crystal comes out as a metal with its U, which suits insulators: a U favours moments, and an order of charges or orbitals that would open a gap can be missed."]}, "run_times": {"this_property": ["r²SCAN+U single point with electric field gradients, 2 runs (26 atoms, spin-polarised): 1.8 min (144 k-points) and 4.1 min (294 k-points) on 16 vCPUs (Intel Xeon).", "r²SCAN+U single point (26 atoms, 270 k-points, spin-polarised): 4.8 min on 16 vCPUs (Intel Xeon).", "Together these used 2.8 vCPU-hours."]}}